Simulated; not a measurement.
{"formula": "AcTl3", "space_group": "Pm-3m", "property": "relaxed structure and formation energy", "method": {"name": "r²SCAN", "program": "our DFT code", "known_error": "On alloys and other crystals with few anions or none in our tests, it missed measured formation enthalpies by 0.05 eV per atom and volumes by 1.5% on average."}, "notes": ["A learned potential took the relaxation's first steps, and DFT finished it. No distortion of lower symmetry was looked for, except any that an order of spins or orbitals brings, so the crystal may be unstable against one.", "The values with spin–orbit coupling rest on a further run, with no atom moved. All the others leave it out. In our tests on six compounds, our DFT code and VASP differed by 0.01 eV per atom on average in the coupling's effect on the formation energy.", "The hull is built from a list of measured and predicted phases of these elements, in the same method. Most of those were relaxed by a learned potential and then loosely by DFT, which in a few left the potential's cell as it was.", "Without spin–orbit coupling, which lowers free atoms of Tl, Pb, Bi and Po, the cohesive energy is too high.", "The states at the Fermi level are averaged over about 0.1 eV.", "The formation energy is relative to fcc Ac and hcp Tl.", "Actinium has no stable isotope, so this crystal is radioactive."], "caution": "Some of these results are doubtful; see the notes after them.", "structure": {"cell": {"a": 4.985}, "sites": [["Ac", "1a", 0, 0, 0], ["Tl", "3c", 0, 0.5, 0.5]], "relaxed_in": "r²SCAN", "before_relaxation": {"source": "a calculated one, made by putting other elements into a structure from the Materials Project or the Crystallography Open Database and relaxing it with the learned potential PET-OMat", "space_group": "Pm-3m", "cell": {"a": 5.015}, "sites": [["Ac", "1a", 0, 0, 0], ["Tl", "3c", 0, 0.5, 0.5]]}}, "values": {"formation_energy_eV_per_atom": -0.378, "energy_above_hull_meV_per_atom": 0, "cohesive_energy_eV_per_atom": 2.82, "band_gap_eV": 0.0, "states_at_fermi_level_per_eV_per_atom": 0.58, "unenhanced_sommerfeld_coefficient_mJ_per_K2_per_mol_of_atoms": 1.36, "density_g_per_cm3": 11.26, "volume_Å3_per_atom": 30.97, "magnetic_order": "none", "formation_energy_with_spin_orbit_eV_per_atom": -0.423, "band_gap_with_spin_orbit_eV": 0.0, "states_at_fermi_level_with_spin_orbit_per_eV_per_atom": 0.67, "dimensions_of_bonding": 3, "is_polar": false, "nearest_neighbours_Å": {"Ac–Tl": 3.52}, "neighbours": {"Ac": "12 Tl at 3.52 Å [cuboctahedron]", "Tl": "4 Ac at 3.52 Å and 8 Tl at 3.52 Å [cuboctahedron]"}, "lowest_mixture_of_other_formulas": [{"formula": "Ac3Tl5", "space_group": "Cmcm", "share_of_atoms": 0.667, "formation_energy_eV_per_atom": -0.506, "structure_is_by_analogy": true}, {"formula": "Tl", "share_of_atoms": 0.333}], "energy_above_that_mixture_meV_per_atom": -41}, "notes_on_the_results": {"notes": ["Learned potentials relaxed some other structures of this formula and put them higher, and DFT didn't calculate them, so one may still be lower. The nearest is in space group P6_3/mmc, and is estimated to lie about 15 meV per atom higher.", "The relaxed crystal is itself among the listed phases, one built by analogy with a form of LaTl₃.", "No lower state came from starting with parallel or opposed spins."]}, "run_times": {"relaxation_and_ground_state": ["Our DFT code, r²SCAN single point, 7 runs: from 4 s (4 atoms, 256 k-points, light settings) to 53 s (8 atoms, 128 k-points, spin-polarised, light settings) on 4 vCPUs (Intel Xeon), summing to 2.4 min.", "Our DFT code, r²SCAN relaxation (4 atoms, 500 k-points, 4 steps): 35 s on 4 vCPUs (Intel Xeon).", "Our DFT code, r²SCAN relaxation (4 atoms, 2,048 k-points, 4 steps): 19 s on 16 vCPUs (Intel Xeon).", "Our DFT code, r²SCAN single point with band energies (4 atoms, 500 k-points, bands at 100 k-points): 13 s on 4 vCPUs (Intel Xeon).", "Our DFT code, r²SCAN single point with density of states (4 atoms, 1,024 k-points): 22 s on 4 vCPUs (Intel Xeon).", "Our DFT code, r²SCAN+SOC single point with density of states (4 atoms, 1,024 k-points): 15 s on 16 vCPUs (AMD EPYC).", "Together these used 23 vCPU-minutes."]}}